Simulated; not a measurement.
{"formula": "Sc3Pt", "space_group": "Pnma", "property": "orbital make-up of the electronic states", "method": {"name": "r²SCAN, with Löwdin's projections of the states", "program": "our DFT code", "known_error": "In our tests on 61 crystals, our DFT code and VASP agreed within 0.05 eV on a centre and 1 point on a share nine times in ten, but another choice of orbitals often changes a share by 10 to 60% of itself, and typically moves a centre by 0.1 eV, or by 0.3 for an early metal's d and 0.7 for a metal's p."}, "notes": ["Our DFT code projects the states on free atoms' orbitals, made orthogonal by Löwdin's method, and our own script averages over energy, so counts and shares are approximate.", "A shell's centre is the mean energy of the middle 80% of its filled states, over all its element's atoms, and its marks are the means around their 10% and 90% points. Its count includes its share of the bonds, so a formally empty shell has one too.", "Energies are from the Fermi level, and states are counted down to −12 eV, or −17 for Sc 3d. A shell may have gaps between its marks, so its centre is a mean and needn't be a level. Weight in a distant band can pull a mark far out, and the centre too.", "Densities of states are of both spins, and are converged to about 5%, except beside narrow peaks and in dips. Those at the Fermi level are averaged over about 0.1 eV, so beside a steep edge they take in its tail.", "The rest of the states lies in shells that aren't named, such as most elements' outer s, or in no orbital, as between the atoms. Most metals' empty p shells aren't projected on, so their neighbours' counts and shares take in part of that weight.", "The d shell of Sc is wide enough to take in part of the neighbours' states, so its weight in the filled states and at the Fermi level can be too high.", "These states are calculated without spin–orbit coupling, which would split Pt 5d."], "values": {"filled_shells": {"Sc 3d": {"electrons_per_atom": 1.8, "centre_eV": -1.56, "lower_mark_eV": -4.2, "upper_mark_eV": -0.2}, "Pt 5d": {"electrons_per_atom": 8.9, "centre_eV": -3.99, "lower_mark_eV": -4.4, "upper_mark_eV": -3.5}}, "states_at_the_fermi_level_per_eV_per_atom": 1.11, "mean_states_per_eV_per_atom_in_ranges_from_the_fermi_level": {"−1.5 to 0 eV": 0.76, "−0.3 to 0 eV": 1.04, "0 to 0.3 eV": 0.89, "0 to 1.5 eV": 1.39}, "shares_at_the_fermi_level_percent": {"Sc 3d": 76, "Pt 5d": 3, "the rest": 21}, "states_at_the_fermi_level_per_eV_per_atom_of_its_element": {"Sc 3d": 1.13, "Pt 5d": 0.14}}, "structure": {"cell": {"a": 6.515, "b": 8.765, "c": 6.102}, "sites": [["Sc", "4c", 0.024, 0.25, 0.1034], ["Sc", "8d", 0.1875, 0.0537, 0.6924], ["Pt", "4c", 0.4103, 0.25, 0.9724]], "relaxed_in": "r²SCAN", "starting_structure": "a calculated one from the Alexandria database"}, "ground_state": {"method": "r²SCAN", "program": "our DFT code", "energy_above_hull_meV_per_atom": 22, "magnetic_order": "none"}, "notes_on_the_results": {"notes": ["Within 1.5 eV of the Fermi level the density of states, per eV and atom and averaged over about 0.1 eV, is highest (2.34) at +1.30 eV. Within 1.5 eV of the Fermi level it is lowest (0.28) at −1.25 eV."]}, "run_times": {"this_property": ["Our DFT code, r²SCAN single point with density of states (16 atoms, 144 k-points, 880-point k-mesh for the density of states): 63 s on 16 vCPUs (Intel Xeon)."]}}